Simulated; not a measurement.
{"formula": "KBr", "space_group": "Fm-3m", "property": "the electronic and static permittivities, Born charges and optical vibrations at Γ", "method": {"name": "the dielectric response, starting from the crystal as relaxed in r²SCAN+D4", "program": "our DFT code", "run_in": "r²SCAN+D4", "as_run": ["Our DFT code calculated the response to a field by perturbation theory in r²SCAN, and the vibrations at Γ from displacements in r²SCAN+D4, for the relaxed crystal."], "by_quantity": ["birefringence: r²SCAN, of the electrons alone, at long wavelengths; in size", "electronic permittivity: r²SCAN", "refractive index: r²SCAN, of the electrons alone, at long wavelengths"], "in_general": "Perturbation theory gives the electronic permittivity and, except in most magnets, the Born charges. Where it can't take the ground state's functional, another stands in. Harmonic vibrations give the ions' part. Against measurements, r²SCAN's electronic permittivity was typically 5% off (HSE06's 2%), at worst 31% high or 66% low, and the top frequency 3%. Across 120 crystals, r²SCAN's static permittivity was typically 4% off below 20, and 21% above. Our DFT code gives the electrons' response and force constants. A repeat uses VASP. Our own scripts take slopes where runs give only forces or Berry phases, impose symmetry and sum rules, find the modes, and apply Gonze and Lee's formulas."}, "notes": ["Our DFT code calculated the response to a field by perturbation theory in r²SCAN, and the vibrations at Γ from displacements in r²SCAN+D4, for the relaxed crystal."], "values": {"electronic_permittivity": "2.46 (in r²SCAN)", "static_permittivity": 4.7, "refractive_index": "1.568 (in r²SCAN)", "birefringence": "0 (in r²SCAN)", "lowest_optical_vibration_at_Γ_in_cm⁻¹": 119, "highest_vibration_at_Γ_without_the_longitudinal_shift_in_cm⁻¹": 119, "highest_vibration_at_Γ_with_the_longitudinal_shift_in_cm⁻¹": 165}, "structure": {"cell": {"a": 6.58}, "sites": [["K", "4a", 0, 0, 0], ["Br", "4b", 0.5, 0.5, 0.5]], "relaxed_in": "r²SCAN+D4", "starting_structure": "a measured one from the Crystallography Open Database"}, "notes_on_the_results": {"notes": ["Electronic permittivity ε∞, with the ions held: 2.46. Well below the gap and above the vibrations, the mean gives a refractive index of 1.568.", "Born charges in e, as means over directions: K +1.10, Br −1.10.", "Static permittivity, with the ions free and the cell held: 4.71. The ions' part comes from the vibration at 119 cm⁻¹, whose kinetic energy is 67% K and 33% Br.", "Optical vibrations at Γ, without the longitudinal shift, in cm⁻¹: 119* (×3). Those marked * are infrared-active. With the field that a long polar wave brings, the highest frequency in any direction is 165 cm⁻¹."]}, "run_times": {"this_calculation": ["Our DFT code, r²SCAN+D4 finite-difference Γ-point phonons with their ground state (2 atoms, 5×5×5 k-mesh): 6 s on 4 vCPUs (Intel Xeon).", "Our DFT code, r²SCAN DFPT permittivity and Born charges with their ground state (2 atoms, 5×5×5 k-mesh, 6×6×6 k-mesh for the field's response in a reduced basis): 11 s on 4 vCPUs (Intel Xeon).", "Together these used 68 vCPU-seconds."]}}